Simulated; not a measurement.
{"formula": "C6H4KNO3", "space_group": "P2_1/c", "property": "effective masses", "method": {"name": "r²SCAN+rVV10 without spin–orbit coupling or phonons, as the bare bands' conductivity masses, averaged over each edge's carriers at 300 K", "program": "The DFT code and BoltzTraP2 26.3.1"}, "notes": ["A carrier's mass is the harmonic mean over directions.", "The distance to the next band is the least at one k-point, among the states within 0.1 eV of the edge.", "A density-of-states mass gives the effective density of states at 300 K, and can lie under the conductivity mass where a band isn't parabolic.", "Coordinates of k are in the reciprocal axes of the conventional cell.", "The remaining notes are on the crystal's structure and ground state.", "The gap in r²SCAN+rVV10 is typically 20 to 30% too narrow, by our tests."], "caution": "Some of these results are doubtful; see the notes after them.", "values": {"electron_mass_mₑ": 13, "electron_masses_by_direction_mₑ": {"along b": 10, "at 21° from a": 13, "at 15° from [101]": 22}, "electron_mass_within_layers_mₑ": 16, "electron_density_of_states_mass_mₑ": 10, "effective_density_of_conduction_states_at_300_K_per_cm3": 8.5e+20, "conduction_bottom_at": "near k = (0.48, 0, −0.61)", "distance_to_the_next_conduction_band_eV": 0.0, "hole_mass_mₑ": 17, "hole_masses_by_direction_mₑ": {"along a": 9.4, "along b": 23, "normal to the ab plane": 33}, "hole_mass_within_layers_mₑ": 15, "hole_density_of_states_mass_mₑ": 17, "effective_density_of_valence_states_at_300_K_per_cm3": 1.8e+21, "valence_top_at": "near k = (0.21, 0, −0.23)", "distance_to_the_next_valence_band_eV": 0.0}, "structure": {"cell": {"a": 3.586, "b": 23.703, "c": 8.037, "beta": 110.19}, "sites": [["K", "4e", 0.1628, 0.0257, 0.2072], ["C", "4e", 0.0826, 0.7121, 0.7157], ["C", "4e", 0.1115, 0.6729, 0.8447], ["C", "4e", 0.0842, 0.1205, 0.6986], ["C", "4e", 0.1382, 0.1989, 0.9619], ["C", "4e", 0.3042, 0.1046, 0.8808], ["C", "4e", 0.3211, 0.1478, 0.008], ["O", "4e", 0.1675, 0.5961, 0.0963], ["O", "4e", 0.2827, 0.0424, 0.5811], ["O", "4e", 0.4631, 0.0567, 0.9311], ["N", "4e", 0.0649, 0.0847, 0.5569], ["H", "4e", 0.2263, 0.7528, 0.7496], ["H", "4e", 0.1614, 0.23, 0.0639], ["H", "4e", 0.2768, 0.6816, 0.9829], ["H", "4e", 0.4932, 0.1384, 0.1451]], "relaxed_in": "r²SCAN+rVV10", "starting_structure": "a measured one from the Crystallography Open Database"}, "ground_state": {"method": "r²SCAN+rVV10", "program": "dft", "energy_above_hull_meV_per_atom": 417, "magnetic_order": "none"}, "notes_on_the_results": {"on_the_method": {"known_error": "We have no test on bands as narrow as its electrons' and holes', whose masses depend strongly on the functional, and whose real carriers often hop as small polarons."}}, "run_times": {"this_property": ["r²SCAN+rVV10 single point with band energies, 5 runs (60 atoms, 21 k-points): from 9 s (bands at 2 k-points) to 71 s (bands at 320 k-points) on 16 vCPUs (AMD EPYC), summing to 3.4 min.", "BoltzTraP2, band interpolation and Boltzmann transport (60 atoms, 8 bands, 195 irreducible k-points): 3 s on 4 vCPUs (AMD EPYC).", "Together these used 54 vCPU-minutes."]}}